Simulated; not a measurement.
{"what": "Modifying a surface, as before an etch: added HF, on Si₀.₅Ge₀.₅(100)-(2×1), with one H on each dimer atom", "coverage": "2 HF molecules in the cell, which is 1.6 per nm², or 1/4 for each (1×1) cell of the unreconstructed face", "series": "The coverage changes, through 1, 2, 3, 4 and 6 in the cell.", "method": "Plane-wave PAW DFT in our DFT code, with a smooth cutoff centred on 570 eV, a Γ-centred 3×3 mesh, a dipole correction, and Gaussian smearing of 0.02 eV, extrapolated to zero. Slabs and gases were relaxed in r²SCAN+rVV10. RPBE, rev-vdW-DF2 and HSE06 are single points on the r²SCAN+rVV10 structures and lattice, and of those only rev-vdW-DF2 has dispersion. The cell keeps the untreated lattice, so a modified layer can be strained. Energies have no zero-point, thermal or spin–orbit terms, and none is a barrier. Each slab's energy had a search for lower electronic states, spin-polarised ones included (a lighter one in HSE06). Each gas is the lowest of a few shapes, in each functional's own lowest spin, which needn't be the measured ground state.", "starting_surface": "Ge₂₈H₂₄Si₂₈, over 122.5 Å². The slab was cut from the bulk crystal, with 7 atomic layers and an H-capped back. The lowest 2 layers and their H are held. The alloy is one random arrangement, with each layer half Ge and every dimer Si–Ge, whereas Ge gathers at a real face.", "search": "Basin hopping with short anneals, on the learned potentials PET-MAD-XS and PET-MAD-S (1.6), which have no spin, tried 4,106 structures, with the added atoms on the surface, in its bonds and beneath it. From the lowest, 400 more were tried on another learned potential. The lowest structures with other added elements were also tried here, first on a learned potential. The surface's own atoms could move, but none was added or lost. A structure didn't count if a molecule had come off (but for a hydride that hydrogen bonds hold), if two like added atoms had bonded, if one lay among the held atoms, or if it stood over 6 Å above the starting top. In a rebuilt layer Si and Ge could change places, so its mean, and its step from a plain overlayer, can include that gain. DFT calculated 20 of them and relaxed 15, with PET-MAD-S choosing the optimiser's steps. The lowest in this cell needn't be the real surface's form, nor one that it can reach.", "known_errors": "This kind's check against measurements passed for structures, and missed for energies and levels. In r²SCAN+rVV10, 25 bond lengths of adatoms on metals, Si and Ge were off by a mean 1.3% (0.03 Å), and the commonest site was right in all 30 layers, though for I on Ni(100) the lowest structure was a rebuilt one, and not the measured overlayer. It overbound H, O, Cl and I on metals by a mean 12% of the bond to the free atom (0.41 eV in 14 cases, against a mark of 8%), and by 28% in the four with a halogen. On those 14, rev-vdW-DF2 erred by 12% and RPBE by 5%. They take the lowest calculated coverage, which can be below the measured one. In r²SCAN+rVV10, eight changes of a work function, ionisation energy or electron affinity were off by a mean 38% (0.51 eV, against a mark of 25%), and 11 of 12 measured signs were right. The largest error was 87% (2.6 eV), for O on diamond, where the search found a rebuilt layer that the real surface needn't have. No binding energy was checked on a semiconductor. Against nine measured enthalpies of reactions among main-group gases, the bare electronic energies were off by a mean 2% (0.16 eV) in r²SCAN+rVV10, 8% in RPBE, 5% in rev-vdW-DF2 and 2% in HSE06. Against four of tungsten's fluorides, which also lack spin–orbit coupling, r²SCAN+rVV10 overbound by a mean 7% (0.9 eV). Removal energies haven't been checked against measurements, and aren't etch rates. They can jump by several eV between coverages, with how well the hole heals. Of about 1,600 whose remaining atoms another calculation also reached, a fifth were over 10% lower with the rest in its lowest known form. RPBE's removal energies can be far below the others'. In one test each on Si, TiN and HfO₂, relaxing the slabs in RPBE at its own volume raised them by 1, 5 and 19% (up to 0.65 eV), which closed under a fifth of that difference. A second search, twice as hard and from another seed, ended over 0.05 eV a cell above or below the first in 3 of 78 plain overlayers, and in 33 of 76 rebuilt layers. Those 33 differed by a median 3% of the mean reaction energy (0.04 eV), and four by over 10%. On the same structures and one k-point, VASP differed from our DFT code by a mean 0.7% in both 173 reaction energies (0.01 eV) and 100 removal energies (0.03 eV). Lower structures can still have been missed. A rebuilt layer's shift of levels depends on the structure that its search ended in, which all the methods share. In 76 such layers a second search moved it by a mean 22% (0.24 eV) in r²SCAN+rVV10, and by up to 2 eV, with a change of sign. It moved 78 plain overlayers' shifts by a mean 4%, and seven of those by 0.05 to 0.5 eV.", "lowest_structure_in_r²SCAN+rVV10": "Back bonds broken in the cell: 2. Added atoms that lie beneath a neighbour: 0. Still whole: 0 of the 2 HF.", "reaction_energies_eV (negative is downhill)": [{"reaction": "HF(g) → HF(surface, split or whole)", "mean_from_the_starting_surface": {"r²SCAN+rVV10": -1.35, "RPBE": -0.81, "rev-vdW-DF2": -1.2, "HSE06": -1.04}, "methods_on_its_sign": "they agree", "mean_from_1_to_2_in_the_cell": {"r²SCAN+rVV10": -1.49, "RPBE": -0.94, "rev-vdW-DF2": -1.33, "HSE06": -1.18}}], "taking_off_an_atom": {"about": "The energy to take one atom of the surface into the gas, alone or with ligands from within 5 Å. PET-MAD-S ranked up to 12 unlike atoms that have enough within that reach, mostly with only their own and the nearest others, and DFT relaxed what the easiest of those left behind. That had no further search, so each value is an upper bound on its reaction's energy in this cell. A lone atom was taken from a modified site. Bonds and moves are net changes, since a like atom can drop into the hole. Only these products were tried.", "from_this_surface": [{"leaves_as": "SiF₂(g)", "its_unpaired_electrons_in_r²SCAN+rVV10": 0, "energy_eV": {"r²SCAN+rVV10": 3.34, "RPBE": 2.02, "rev-vdW-DF2": 2.62, "HSE06": 2.96}, "methods_on_the_sign": "they agree", "bonds_cut": {"Si–Si": 1, "Ge–Si": 1}, "its_ligands": "It had 2 of its 2 ligands already.", "atoms_tried": 3, "largest_move_of_the_rest_Å": 0.76, "with_the_rest_in_its_lowest_known_form": {"about": "Another calculation reached a lower structure of the remaining atoms, from another starting surface on the same held atoms. Getting there from this one may take several hops, which weren't calculated.", "energy_eV": {"r²SCAN+rVV10": 3.17, "RPBE": 1.82, "rev-vdW-DF2": 2.44, "HSE06": 2.78}}}, {"leaves_as": "GeH₂(g)", "its_unpaired_electrons_in_r²SCAN+rVV10": 0, "energy_eV": {"r²SCAN+rVV10": 3.92, "RPBE": 2.66, "rev-vdW-DF2": 3.28, "HSE06": 3.62}, "methods_on_the_sign": "they agree", "bonds_cut": {"Ge–Ge": 2, "Ge–Si": 1, "Si–H": 1}, "net_bonds_gained_by_the_rest": {"Si–H": 1, "Ge–Si": 1, "Ge–H": -1}, "its_ligands": "It had 1 of its 2 ligands, and took 1 from other atoms.", "atoms_tried": 10, "largest_move_of_the_rest_Å": 1.11}], "from_the_starting_surface": [{"leaves_as": "SiH(g)", "its_unpaired_electrons_in_r²SCAN+rVV10": 1, "energy_eV": {"r²SCAN+rVV10": 6.18, "RPBE": 5.19, "rev-vdW-DF2": 5.57, "HSE06": 5.98}, "methods_on_the_sign": "they agree", "bonds_cut": {"Ge–Si": 2, "Si–Si": 1, "Si–H": 1, "Ge–H": 1}, "net_bonds_gained_by_the_rest": {"Si–H": 1}, "its_ligands": "It had 1 of its 1 ligand, but by the net change it left 1 of those behind, and took 1 from other atoms.", "atoms_tried": 10, "largest_move_of_the_rest_Å": 1.93}, {"leaves_as": "GeH(g)", "its_unpaired_electrons_in_r²SCAN+rVV10": 1, "energy_eV": {"r²SCAN+rVV10": 5.93, "RPBE": 4.78, "rev-vdW-DF2": 5.34, "HSE06": 5.79}, "methods_on_the_sign": "they agree", "bonds_cut": {"Ge–Ge": 2, "Ge–Si": 1}, "its_ligands": "It had 1 of its 1 ligand already.", "atoms_tried": 10, "largest_move_of_the_rest_Å": 1.14, "with_the_rest_in_its_lowest_known_form": {"about": "Another calculation reached a lower structure of the remaining atoms, from another starting surface on the same held atoms. Getting there from this one may take several hops, which weren't calculated.", "energy_eV": {"r²SCAN+rVV10": 5.74, "RPBE": 4.57, "rev-vdW-DF2": 5.11, "HSE06": 5.59}}}]}, "the_modified_layer": {"about": "All in r²SCAN+rVV10, as means over each group. For the surface's own atoms, two numbers are the values before and after the modification. Bonds are judged by distance. A back bond joins two of the starting surface's atoms, other than H and terminal groups, and counts as broken once it's 25% longer or another atom has gone into it. ICOHP (more negative for a stronger covalent bond, and not a bond energy) and the bond order ICOBI come from our DFT code's own, still provisional projection, and compare only between bonds of the same elements. Bader's charges are left out where their basins are in doubt. Löwdin's depend on the projection, and show only trends. The starting surface already has atoms like the added ones, so which count as added, here and in the structure, goes only by matching their places, and differs from the net change. That also counts any contact that has only slipped across our limit for a bond, with hardly a move.", "added_atoms": [{"atoms": "2 F, bonded to 1 Si", "height_over_those_Å": 0.97, "Bader_charge_e": -0.88, "Löwdin_charge_e": -0.47, "F–Si": {"length_Å": 1.601, "ICOHP_eV": -8.26, "ICOBI": 0.66}}, {"atoms": "1 H, bonded to 1 Si", "height_over_those_Å": 0.61, "Bader_charge_e": -0.67, "Löwdin_charge_e": -0.07, "H–Si": {"length_Å": 1.494, "ICOHP_eV": -5.99, "ICOBI": 0.94}}, {"atoms": "1 H, bonded to 1 Ge", "height_over_those_Å": 0.4, "Bader_charge_e": -0.33, "Löwdin_charge_e": -0.05, "H–Ge": {"length_Å": 1.539, "ICOHP_eV": -5.91, "ICOBI": 0.93}}], "net_change_in_the_count_of_H_atoms, by_their_bonds_to_atoms_other_than_H": {"H on Ge": 2}, "lowest_and_highest_added_atom_over_the_starting_top_Å": [-0.94, -0.23], "mean_distance_to_the_nearest_like_added_atom_Å": {"H": 3.88, "F": 2.52}, "the_surface's_atoms": [{"atoms": "1 Ge, bonded to 1 H of the added atoms", "rise_Å": 0.12, "Bader_charge_e": [0.14, 0.54], "change_of_Löwdin_charge_e": 0.11, "back_bonds_an_atom": {"before": 3.0, "kept": 2.0, "broken": 1.0}, "kept_back_bonds": {"to": "Ge, Si", "length_Å": [2.425, 2.412], "ICOHP_eV": [-5.25, -5.33], "ICOBI": [0.917, 0.93]}}, {"atoms": "1 Si, bonded to 2 F of the added atoms", "rise_Å": 0.05, "Bader_charge_e": [0.86, 1.65], "change_of_Löwdin_charge_e": 1.05, "back_bonds_an_atom": {"before": 3.0, "kept": 2.0, "broken": 1.0}, "kept_back_bonds": {"to": "Ge, Si", "length_Å": [2.369, 2.355], "ICOHP_eV": [-5.52, -5.89], "ICOBI": [0.933, 0.875]}}, {"atoms": "1 Si, bonded to 1 H of the added atoms", "rise_Å": 0.12, "Bader_charge_e": [0.76, 1.39], "change_of_Löwdin_charge_e": 0.1, "back_bonds_an_atom": {"before": 3.0, "kept": 2.0, "broken": 1.0}, "kept_back_bonds": {"to": "Si", "length_Å": [2.356, 2.35], "ICOHP_eV": [-5.54, -5.55], "ICOBI": [0.94, 0.948]}}], "broken_back_bonds_in_the_cell": 2}, "levels_eV": {"about": "The edges are the highest filled and lowest empty levels on the mesh, from the vacuum over the top face. The whole slab's are often states of its untreated back, so the upper half's take only levels with a third or more of their weight above about the starting slab's middle, and can jump by 1 eV or more as a level crosses that share. They are a thin slab's, which may be surface states, and aren't the bulk's ionisation energy or electron affinity.", "edges": {"r²SCAN+rVV10": {"before": {"whole_slab": [-5.04, -3.58], "upper_half": [-5.04, -3.58]}, "after": {"whole_slab": [-5.21, -3.71], "upper_half": [-5.21, -3.71]}}, "HSE06": {"before": {"whole_slab": [-5.24, -3.4], "upper_half": [-5.24, -3.4]}, "after": {"whole_slab": [-5.44, -3.55], "upper_half": [-5.44, -3.55]}}}, "rise_of_the_vacuum_level_over_the_held_atoms'_potential": {"r²SCAN+rVV10": 0.2, "RPBE": 0.18, "rev-vdW-DF2": 0.19, "HSE06": 0.22}}, "other_structures": {"others_that_r²SCAN+rVV10_relaxed_to_within_0.01_to_0.2_eV_a_cell": 2}, "structure": {"about": "Relaxed in r²SCAN+rVV10, in Cartesian Å, and without its 56 deepest atoms.", "cell": [[11.067, 0.0, 0.0], [0.0, 11.067, 0.0], [0.0, 0.0, 30.0]], "added": ["F 4.83 0.58 12.37", "F 6.61 9.94 11.88", "H 9.99 1.07 11.80", "H 1.52 3.96 11.67"], "others": ["H 8.19 2.99 12.60", "H 8.42 8.09 12.57", "H 3.06 2.26 12.56", "H 10.85 5.65 12.52", "H 5.75 5.47 12.52", "H 2.26 8.93 12.43", "H 0.65 10.54 12.31", "H 3.91 7.19 11.84", "Ge 2.55 2.89 11.27", "Ge 2.91 8.20 11.26", "Si 10.96 0.11 11.19", "Si 5.59 10.95 11.16", "Ge 7.79 3.33 11.16", "Ge 8.81 7.77 11.13", "Si 10.53 6.05 11.12", "Si 6.06 5.08 11.11", "Ge 4.19 4.11 9.96", "Ge 6.90 1.43 9.92", "Si 9.73 9.64 9.92", "Ge 1.32 6.94 9.92", "Si 1.36 1.38 9.85", "Si 7.00 6.84 9.84", "Si 4.15 9.67 9.84", "Ge 9.64 4.24 9.84"]}, "run_times": ["r²SCAN+rVV10 relaxation of the starting surface in our DFT code, with other functionals' single points (80 atoms): 508 s on 16 vCPUs (AMD EPYC).", "r²SCAN+rVV10 relaxations of a gas in our DFT code, with other functionals' single points, 5 runs (2 to 3 atoms): 368 to 1,851 s each on 8 vCPUs (AMD EPYC).", "relaxations with the treatment undone, on the learned potential PET-MAD-S (1.6): 22 s on 16 vCPUs (AMD EPYC 9755).", "r²SCAN+rVV10 relaxations of the surfaces that products leave behind, in our DFT code, with other functionals' single points, 4 runs (78 to 81 atoms): 1,415 to 5,459 s each on 16 vCPUs (AMD EPYC, Intel Xeon).", "HSE06 single points in our DFT code, from r²SCAN+rVV10's states, 2 runs (80 to 84 atoms): 84 to 94 s each on one H200.", "HSE06 single points in our DFT code, from r²SCAN+rVV10's states, 2 runs (78 to 81 atoms): 52 to 53 s each on one H100.", "basin hopping on the learned potentials PET-MAD-XS and PET-MAD-S (1.6), 2 runs (84 atoms): 1,140 to 1,164 s each on 16 vCPUs (AMD EPYC).", "random changes to structures, with no calculation, 2 runs: 8 to 11 s each on 4 vCPUs (AMD EPYC).", "relaxations with a learned potential, and not DFT, 3 runs (84 atoms): 1 to 20 s each on one shared H100.", "r²SCAN+rVV10 relaxations of a coverage's candidates in our DFT code, with other functionals' single points (84 atoms): 2,956 s on 16 vCPUs (Intel Xeon)."]}